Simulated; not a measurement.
{"formula": "NaDySe2", "space_group": "R-3m", "property": "infrared spectrum", "method": {"name": "r²SCAN+rVV10, from the harmonic vibrations at Γ and the Born charges, with the response to a field in r²SCAN", "program": "our DFT code", "known_error": "In our tests of r²SCAN on 200 measured infrared and Raman lines of 41 crystals, half of the frequencies were within 1.6% and nine in ten within 7%, soft ones worst, but no intensity was compared with a measurement; none of those tests used our PAW files with 4f in the core."}, "notes": ["By symmetry, the optical modes are A1g + Eg, seen in Raman spectra alone; and 2A2u + 2Eu, seen in infrared spectra alone.", "Only a few kinds of bond are examined in naming a mode's motion, so it may also stretch others.", "The lines are at their harmonic, transverse frequencies. Stability away from Γ wasn't calculated. Intensities are areas, averaged over directions and for a mole of the formula as it's written. A relative one has the largest as 100, and is null where symmetry forbids the line. Brackets give the direction of the field that is absorbed. Only the main shares of the kinetic energy are given.", "The remaining notes are on the crystal's structure and ground state.", "Dy is calculated as trivalent, with its 4f electrons held in the core, so their moment and levels are left out. Its PAW file is pslibrary's, regenerated with an added f projector that was set by agreement with VASP.", "The gap in r²SCAN+rVV10 is usually too narrow, but the 4f levels that are left out, above all Pr's and Tb's, can really lie inside a wide gap, and make the real one narrower still."], "structure": {"cell": {"a": 4.103, "c": 20.584}, "sites": [["Na", "3a", 0, 0, 0], ["Dy", "3b", 0, 0, 0.5], ["Se", "6c", 0, 0, 0.2442]], "relaxed_in": "r²SCAN+rVV10", "starting_structure": "a calculated one from the Materials Project"}, "values": {"infrared_active_lines": 4, "strongest_line_cm-1": 147, "its_intensity_km_per_mol": 513, "total_intensity_km_per_mol": 891, "highest_polar_longitudinal_frequency_cm-1": 225, "lines": [{"frequency_cm-1": 112, "symmetry": "Eu (⊥ c)", "relative_intensity": 31, "raman_active": false, "kinetic_energy": "Dy 45%, Na 35%, Se 20%", "motion": "stretches Dy–Se"}, {"frequency_cm-1": 135, "symmetry": "Eg", "relative_intensity": null, "raman_active": true, "kinetic_energy": "Se 100%"}, {"frequency_cm-1": 147, "symmetry": "Eu (⊥ c)", "relative_intensity": 100, "raman_active": false, "kinetic_energy": "Na 58%, Se 34%", "motion": "stretches Na–Se"}, {"frequency_cm-1": 163, "symmetry": "A2u (∥ c)", "relative_intensity": 43, "raman_active": false, "kinetic_energy": "Na 46%, Se 40%", "motion": "stretches Na–Se"}, {"frequency_cm-1": 170, "symmetry": "A1g", "relative_intensity": null, "raman_active": true, "kinetic_energy": "Se 100%"}, {"frequency_cm-1": 192, "symmetry": "A2u (∥ c)", "relative_intensity": 0, "raman_active": false, "kinetic_energy": "Na 47%, Dy 39%"}]}, "ground_state": {"method": "r²SCAN+rVV10", "program": "our DFT code", "energy_above_hull_meV_per_atom": 0, "magnetic_order_without_4f_moments": "none"}, "notes_on_the_results": {"notes": ["The Born charges, as means over directions and each element's atoms, are 1.26 for Na, 3.52 for Dy and −2.39 for Se. A line's dipole needn't follow from the mean Born charges, since their principal values run from 1.07 to 1.65 for Na, from 1.98 to 4.28 for Dy and from −2.68 to −1.81 for Se."]}, "run_times": {"this_property": ["Our DFT code, r²SCAN+rVV10 finite-difference Γ-point phonons with their ground state (4 atoms, 108 k-points): 12 min on 4 vCPUs (Intel Xeon).", "Our DFT code, r²SCAN DFPT permittivity and Born charges with their ground state (4 atoms, 108 k-points, 864-point k-mesh for the field's response in a reduced basis, 1,176-point k-mesh for the sum of the electric susceptibility): 3.4 min on 4 vCPUs (AMD EPYC).", "Together these used 60 vCPU-minutes."]}}